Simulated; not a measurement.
{"step": "Ni(CH2CHCH2)(CH2CHCH)* → Ni(CH2CHCH2)* + CH2CHCH*", "face": "Ni(111)", "about": "Part of a network of reactions for the thermal atomic layer deposition of Ni on itself. The slab was cut from the crystal at rev-vdW-DF2's lattice (a = 3.497 Å), and is 6.1 Å thick, with its lowest 50% of atoms held. It's a magnet in rev-vdW-DF2, with up to 0.7 μB on an atom, and the learned potentials that proposed its structures take no spin. In rev-vdW-DF2's tests of this slab with Cl, CO and an adatom, a finer k-mesh than the energies' moved an energy of adsorption by up to 0.01 eV (0.8%), a wider cell (where the site was the same) by 0.007 eV (0.4%), and more held layers by 0.01 eV (0.6%), where the percentages are of those energies' mean size. r²SCAN+rVV10 makes the clean slab a stronger magnet than rev-vdW-DF2 does (0.81 μB an atom against 0.65), and can stand apart on it: counted from CH₄ and H₂, it puts a C atom 0.48 eV higher, against at most 0.13 on the pure metals without spin.", "method": "Plane-wave PAW DFT in our DFT code. rev-vdW-DF2 made the structures and vibrations, from starts that learned potentials proposed, and r²SCAN+rVV10, optB88-vdW and RPBE are single points on those structures. optB88-vdW is close kin to rev-vdW-DF2, so their agreement shows little, and RPBE has no dispersion, so it binds large fragments too weakly. A star marks what is adsorbed. Each fragment is alone in its cell on a clean face, where a film that grows is crowded and rough. Energies are electronic, with no zero-point energy unless they say so. The slab is Ni64, with its lowest 32 atoms held, in a cell of 0.85 nm² by 22.5 Å, with a dipole correction. Its k-mesh is 2×2 shifted for structures and 3×3 shifted for energies, which are extrapolated from a Gaussian smearing of 0.2 eV. Each energy had a search for lower electronic states. rev-vdW-DF2's also tested for a magnet, and the other methods have spin only where it found one. Wavenumbers are with the slab held still, so by the reduced mass the stretch of a bond to one of its atoms is too low, by up to about half where that atom is much the lighter. Reactants and products are each at their lowest found, and apart, from runs that aren't among those timed here. Atoms count as bonded within 1.22 times the sum of their covalent radii plus 0.1 Å, and hollows of different stacking aren't told apart.", "search": "The learned potential PET-MAD began 32 scans, and refined the lowest, which it also tried at 24 other places. Another learned potential climbed from 32 copies of the lowest tops. DFT tried 3 of the lowest paths, and a lower one may exist. Moves between sites and conformers are taken to be faster than the step. One calculator jumped between all these structures, which is the likely cause of any warning on its trajectory's energy.", "known_errors": ["Against 15 barriers of small molecules on Ru, Rh, Ir and NiAl, derived from measurements (three are those of functionals that match molecular beams, one of them RPBE), the mean absolute error was 0.41 eV (46% of the mean size) in rev-vdW-DF2, 0.50 (55%) in r²SCAN+rVV10, 0.35 (39%) in optB88-vdW and 0.16 (18%) in RPBE. On average rev-vdW-DF2 put the 7 from the gas 0.56 eV (77%) too low, the 5 splittings on the surface 0.29 eV (31%) too low and the 3 recombinations 0.28 eV (22%) too high. In rev-vdW-DF2, 29 differences between them of over 0.2 eV (0.87 on average) were 58% off, and 86% had the right sign. So rev-vdW-DF2 missed our pass mark (0.2 eV and 25%, with differences under 50% off and 85% right in sign). RPBE met it. Trends between faces are barely tested. No measured case had a halogen, a precursor or a large ligand, or was on Mo or a silicide.", "In all 26 whole reactions that were checked against tabulated enthalpies (of metal halides, carbonyls and RuO₄), all four methods put the way from the gaseous precursor to the film too far uphill, by a mean 1.6 to 1.9 eV a molecule (47% to 57% of the mean size). Their spread doesn't show this error, and how it's shared among the steps is unknown.", "A random 162 steps were searched again on PET-MAD alone, about three times as hard and from another seed. In rev-vdW-DF2 its top was over 0.1 eV lower (about 14% of a typical barrier) in 24, and that much higher in 11. Only 10 of the lower ones were converged saddles that lead to the products, and those were at most 0.5 eV lower.", "As a test of the program alone, VASP made r²SCAN+rVV10 single points on the same structures for 1099 steps of smaller fragments without spin. Its barriers differed from our DFT code's by a mean 0.004 eV (0.6% of their mean size), and by at most 0.03."], "outcome": "The top is a saddle that was converged on DFT's forces, with a negative curvature along its mode. DFT relaxations from its two sides gave the structures before and after it. Those could stop at 0.05 eV/Å, so either may be a shelf and no true minimum.", "top_above_the_reactants_eV": {"rev-vdW-DF2": 0.48, "r²SCAN+rVV10": 0.41, "optB88-vdW": 0.52, "RPBE": 0.76, "range": "0.35 eV, 65% of their mean size (0.11 eV without RPBE)"}, "reaction_energy_eV": {"rev-vdW-DF2": 0.31, "r²SCAN+rVV10": 0.43, "optB88-vdW": 0.3, "RPBE": 0.16, "range": "0.27 eV, 90% of their mean size (0.13 eV without RPBE)", "signs": "agree"}, "rates": {"about": "By transition-state theory, at kT/h over the highest in free energy of the top and the two sides, with no tunnelling, diffusion or count of equivalent paths. Where two fragments meet, a constant is per site, and is to be multiplied by both coverages. The adsorbate's atoms vibrate harmonically on a rigid slab, with imaginary modes and those under 50 cm⁻¹ raised to that, which understates the entropy of what is loosely bound.", "°C": [200, 300, 400], "forward": {"rev-vdW-DF2_zero_point_change_to_the_top_eV": -0.07, "rev-vdW-DF2_prefactor_over_the_top_at_300_°C_per_s": "7.7e+11", "log10_rate_constant_per_s": {"rev-vdW-DF2": [7.5, 8.3, 8.9], "r²SCAN+rVV10": [8.3, 8.9, 9.4], "optB88-vdW": [7.1, 7.9, 8.6], "RPBE": [4.6, 5.9, 6.8], "range": [3.7, 3.0, 2.6], "range_without_RPBE": [1.2, 1.0, 0.8]}}, "backward": {"rev-vdW-DF2_zero_point_change_to_the_top_eV": -0.06, "rev-vdW-DF2_prefactor_over_the_top_at_300_°C_per_s": "2.6e+11", "log10_rate_constant_per_s": {"rev-vdW-DF2": [10.2, 10.4, 10.6], "r²SCAN+rVV10": [12.2, 12.1, 12.0], "optB88-vdW": [9.6, 10.0, 10.2], "RPBE": [5.6, 6.6, 7.4], "range": [6.6, 5.5, 4.6], "range_without_RPBE": [2.6, 2.1, 1.8]}}}, "in_rev-vdW-DF2": {"apart": {"Ni(CH2CHCH2)(CH2CHCH)*": "Ni to 3 Ni; C to 2 Ni (×2); C to 1 Ni", "Ni(CH2CHCH2)*": "Ni to 3 Ni", "CH2CHCH*": "C to 3 Ni (×2); C to 1 Ni; H to 1 Ni"}, "along_the_path": {"before": {"eV_against_the_top_on_the_structures_mesh": -0.29, "parting_Ni1–C10_Å": 1.97, "bonded": "Ni to 3 Ni; C to 1 Ni (×3); C to 3 Ni; H to 1 Ni"}, "top": {"eV_against_the_top_on_the_structures_mesh": 0.0, "parting_Ni1–C10_Å": 3.12, "bonded": "Ni to 3 Ni; C to 2 Ni; C to 3 Ni (×2); C to 1 Ni; H to 1 Ni"}, "after": {"eV_against_the_top_on_the_structures_mesh": -0.02, "parting_Ni1–C10_Å": 3.41, "bonded": "Ni to 4 Ni; C to 3 Ni (×3); C to 1 Ni"}}, "at_the_top": {"bonds_to_the_slab_Å": {"Ni1–Ni(s)": [2.26, 2.34, 2.47], "C7–Ni(s)": [2.06, 2.21], "C10–Ni(s)": [1.9, 2.1, 2.12], "C12–Ni(s)": [2.0], "C14–Ni(s)": [2.1, 2.2, 2.3], "H16–Ni(s)": [1.83]}, "own_bonds_Å": {"Ni1–C2": 1.95, "Ni1–C5": 2.1, "C2–C5": 1.41, "C5–C7": 1.49, "C10–C12": 1.43, "C12–C14": 1.46}, "bader_charge_e": -0.73, "bader_charges_e": {"Ni1": 0.24, "C2": -0.15, "C5": -0.09, "C7": -0.25, "C10": -0.36, "C12": -0.1, "C14": -0.26}, "work_function_eV": {"clean": 5.33, "with_it": 4.1}, "d_band_centre_of_the_bonded_atoms_when_clean_eV": -1.46, "moment_of_the_cell_μB": {"clean": 41.45, "with_it": 40.02}, "largest_move_of_a_slab_atom_Å": 0.14, "wavenumbers_cm-1": "35 82 124 127 140 171 188 191 226 285 306 376 403 434 437 451 530 608 614 649 673 816 834 865 899 942 980 985 1016 1045 1120 1166 1182 1202 1301 1320 1348 1355 1437 2552 2639 2800 2830 2936 2991 3003 3019 3075", "structure_Å": "Ni1 0.00 0.00 1.82; C2 -1.11 -0.23 3.41; H3 -1.48 -1.26 3.44; H4 -0.51 0.09 4.27; C5 -1.78 0.74 2.64; H6 -1.61 1.80 2.88; C7 -2.98 0.48 1.80; H8 -3.31 -0.59 1.95; H9 -3.83 1.12 2.10; C10 2.73 -1.47 1.50; H11 3.46 -0.84 2.06; C12 2.60 -2.80 2.03; H13 3.35 -3.17 2.75; C14 1.47 -3.65 1.71; H15 1.43 -4.61 2.26; H16 0.47 -3.12 1.85; Ni(s) -0.83 -0.91 -0.08; Ni(s) 1.62 -0.79 0.13; Ni(s) 0.44 1.36 -0.04; Ni(s) -2.04 1.26 0.14; Ni(s) -3.29 -0.86 0.06; Ni(s) 2.94 -3.01 0.07; Ni(s) 4.10 -0.84 0.04; Ni(s) 1.66 -5.11 0.07; Ni(s) 0.37 -3.03 0.02"}}, "doubts": ["Some of these results are doubtful; see the notes after them."], "notes_on_the_results": {"doubts": ["On a rigid slab the saddle has no imaginary mode, so its lowest one is left out of the rates."]}, "run_times": ["a search for a fragment's poses with the learned potential PET-MAD (80 atoms): 908 s on 16 vCPUs (AMD EPYC).", "a search for a step's saddles with the learned potential PET-MAD (80 atoms): 1,343 s on 16 vCPUs (Intel Xeon).", "rev-vdW-DF2 search for a saddle and its ends in our DFT code, with the learned potential PET-MAD choosing the steps, 2 runs (80 atoms): 421 to 1,495 s each on 16 vCPUs (AMD EPYC, Intel Xeon).", "rev-vdW-DF2 relaxation of a slab in our DFT code (64 atoms): 78 s on 16 vCPUs (AMD EPYC).", "rev-vdW-DF2 single point on a slab in our DFT code, with a search for lower electronic states, 3 runs (64 to 80 atoms): 145 to 168 s each on 16 vCPUs (AMD EPYC, Intel Xeon).", "r²SCAN+rVV10 single point on a slab in our DFT code, with a search for lower electronic states, 2 runs (64 to 80 atoms): 550 to 804 s each on 16 vCPUs (Intel Xeon).", "optB88-vdW single point on a slab in our DFT code, with a search for lower electronic states, 2 runs (64 to 80 atoms): 158 to 486 s each on 16 vCPUs (AMD EPYC, Intel Xeon).", "RPBE single point on a slab in our DFT code, with a search for lower electronic states, 2 runs (64 to 80 atoms): 288 to 316 s each on 16 vCPUs (Intel Xeon).", "searches for saddles and their ends with a learned potential, and not DFT (80 atoms): 28 s on one shared H100.", "rev-vdW-DF2 force constants of an adsorbate by finite differences in our DFT code, 3 runs (80 atoms): 1,187 to 1,976 s each on 16 vCPUs (Intel Xeon)."]}